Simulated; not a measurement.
{"material": "amorphous Ca₀.₆Hf₀.₄O₁.₄ on 4H-SiC", "family": "amorphous insulators on GaN and silicon carbide", "design": {"channel": "4H-SiC", "host": "Ca", "guest": "Hf", "share": 0.4, "nitrogen": 0}, "what": "one periodic stack of amorphous Ca₀.₆Hf₀.₄O₁.₄ and 4H-SiC(0001), with two interfaces", "formula": "Ca24Hf16C120H24O68Si120", "method": "Quenched from the melt with the learned potential PET-MAD, and partly relaxed in r²SCAN with the channel's inner planes held. The barriers use this stack's line-up, HSE06 edges for the channel, and dielectric-dependent PBE0 edges for the vibrating glass. The channel is two mirrored halves, whose backs are capped with hydrogen and face each other across a gap.", "check_against_measurements": {"summary": "Barriers for holes were compared with 18 photoemission values from three groups, mostly of simple oxides on GaN. A change of insulator within one group's values was 0.63 eV off, against 1.03 eV for predicting no change, but among the metal oxides alone it was hardly better than predicting no change. Barriers for electrons failed the same check (1.6 eV off, no better than no change), and oxynitrides, the interface's own dipole and the other properties are unchecked.", "properties": {"barrier for holes": {"bar": "missed, with an error in a change of 0.63 eV, where 0.5 was allowed and predicting no change gives 1.03", "least_change_taken_as_resolved": "0.65 eV"}}, "failed": {"barrier for electrons": "an error in a change of 1.63 eV, against a bar of 0.50 and 1.60 for predicting no change"}}, "known_limit": "Against 12 measured cases on GaN and SiC, ten of this method's conduction edges were within about 0.8 eV, as often high as low. MgO's was about 3 eV too low, and that of an oxide of Al and Ti 1.5 eV too high. So a change in the barrier for electrons between insulators was no better than predicting none.", "caveats": ["By our own rule, a cell is partly crystallised if its cations' strongest Bragg peak is over half a perfect crystal's. Glassy ones have 0.15 to 0.4 of it, and some lie between.", "The hybrid's gaps of these glasses can miss those of real films by about 2 eV either way. Silica's is 9.9 eV against a measured 8.9 (Afanas'ev and Stesmans, 2000), and MgO's barriers on GaN are 2.3 eV for holes and 0.1 for electrons, against a measured 1.2 and 2.8 (Supardan and colleagues, 2019)."], "quench_ps": 13.8, "partly_crystallised": false, "strongest_bragg_peak_of_the_cations": 0.237, "barriers_ev": {"electrons": 0.312, "holes": 2.506}, "r2scan_gap_at_one_k_point_ev": 1.685, "largest_force_left_ev_angstrom": 0.028, "structure_from_learned_potential": {"lattice_angstrom": [[9.228, 5.328, 0.0], [-9.228, 5.328, 0.0], [0.0, 0.0, 46.949]], "sites_fractional": [["Si", 0.0019, 0.5029, 0.5857], ["Si", 0.1685, 0.8369, 0.5846], ["Si", 0.0012, 0.0008, 0.5843], ["Si", 0.1703, 0.336, 0.5839], ["Si", 0.3314, 0.6708, 0.583], ["Si", 0.3364, 0.1732, 0.5848], ["Si", 0.4998, 0.5041, 0.584], ["Si", 0.6709, 0.8398, 0.5834], ["Si", 0.5074, 0.0053, 0.5845], ["Si", 0.6684, 0.3374, 0.5829], ["Si", 0.8339, 0.6694, 0.5836], ["Si", 0.8399, 0.1713, 0.5831], ["C", 0.1644, 0.6689, 0.5703], ["C", 0.3381, 0.0051, 0.5719], ["C", 0.1678, 0.1675, 0.5709], ["C", 0.3341, 0.5034, 0.5701], ["C", 0.503, 0.8371, 0.5706], ["C", 0.5006, 0.3375, 0.5702], ["C", 0.6676, 0.6706, 0.5708], ["C", 0.8368, 0.003, 0.57], ["C", 0.6713, 0.1704, 0.5701], ["C", 0.8369, 0.5041, 0.5708], ["C", 0.0013, 0.8356, 0.5705], ["C", 0.0044, 0.3388, 0.5709], ["Si", 0.1654, 0.6666, 0.5303], ["Si", 0.3343, 0.0011, 0.5308], ["Si", 0.1668, 0.1665, 0.5304], ["Si", 0.3333, 0.5003, 0.5301], ["Si", 0.5006, 0.8342, 0.5302], ["Si", 0.4996, 0.3338, 0.5302], ["Si", 0.6666, 0.6672, 0.5302], ["Si", 0.8339, 0.0003, 0.5299], ["Si", 0.6672, 0.167, 0.5301], ["Si", 0.8346, 0.501, 0.5304], ["Si", 0.0002, 0.8336, 0.5303], ["Si", 0.0009, 0.3348, 0.5304], ["C", 0.1667, 0.5, 0.5168], ["C", 0.3333, 0.8333, 0.5168], ["C", 0.1667, 1.0, 0.5168], ["C", 0.3333, 0.3333, 0.5168], ["C", 0.5, 0.6667, 0.5168], ["C", 0.5, 0.1667, 0.5168], ["C", 0.6667, 0.5, 0.5168], ["C", 0.8333, 0.8333, 0.5168], ["C", 0.6667, 1.0, 0.5168], ["C", 0.8333, 0.3333, 0.5168], ["C", 0.0, 0.6667, 0.5168], ["C", 0.0, 0.1667, 0.5168], ["Si", 0.1667, 0.5, 0.4764], ["Si", 0.3333, 0.8333, 0.4764], ["Si", 0.1667, 1.0, 0.4764], ["Si", 0.3333, 0.3333, 0.4764], ["Si", 0.5, 0.6667, 0.4764], ["Si", 0.5, 0.1667, 0.4764], ["Si", 0.6667, 0.5, 0.4764], ["Si", 0.8333, 0.8333, 0.4764], ["Si", 0.6667, 1.0, 0.4764], ["Si", 0.8333, 0.3333, 0.4764], ["Si", 0.0, 0.6667, 0.4764], ["Si", 0.0, 0.1667, 0.4764], ["C", 0.1667, 0.6667, 0.463], ["C", 0.3333, 0.0, 0.463], ["C", 0.1667, 0.1667, 0.463], ["C", 0.3333, 0.5, 0.463], ["C", 0.5, 0.8333, 0.463], ["C", 0.5, 0.3333, 0.463], ["C", 0.6667, 0.6667, 0.463], ["C", 0.8333, 0.0, 0.463], ["C", 0.6667, 0.1667, 0.463], ["C", 0.8333, 0.5, 0.463], ["C", 0.0, 0.8333, 0.463], ["C", 0.0, 0.3333, 0.463], ["Si", 0.1667, 0.6667, 0.4228], ["Si", 0.3333, 0.0, 0.4228], ["Si", 0.1667, 0.1667, 0.4228], ["Si", 0.3333, 0.5, 0.4228], ["Si", 0.5, 0.8333, 0.4228], ["Si", 0.5, 0.3333, 0.4228], ["Si", 0.6667, 0.6667, 0.4228], ["Si", 0.8333, 0.0, 0.4228], ["Si", 0.6667, 0.1667, 0.4228], ["Si", 0.8333, 0.5, 0.4228], ["Si", 0.0, 0.8333, 0.4228], ["Si", 0.0, 0.3333, 0.4228], ["C", 1.0, 0.5, 0.4095], ["C", 0.1667, 0.8333, 0.4095], ["C", 0.0, 0.0, 0.4095], ["C", 0.1667, 0.3333, 0.4095], ["C", 0.3333, 0.6667, 0.4095], ["C", 0.3333, 0.1667, 0.4095], ["C", 0.5, 0.5, 0.4095], ["C", 0.6667, 0.8333, 0.4095], ["C", 0.5, 1.0, 0.4095], ["C", 0.6667, 0.3333, 0.4095], ["C", 0.8333, 0.6667, 0.4095], ["C", 0.8333, 0.1667, 0.4095], ["Si", 1.0, 0.5, 0.3692], ["Si", 0.1667, 0.8333, 0.3692], ["Si", 0.0, 0.0, 0.3692], ["Si", 0.1667, 0.3333, 0.3692], ["Si", 0.3333, 0.6667, 0.3692], ["Si", 0.3333, 0.1667, 0.3692], ["Si", 0.5, 0.5, 0.3692], ["Si", 0.6667, 0.8333, 0.3692], ["Si", 0.5, 1.0, 0.3692], ["Si", 0.6667, 0.3333, 0.3692], ["Si", 0.8333, 0.6667, 0.3692], ["Si", 0.8333, 0.1667, 0.3692], ["C", 0.1667, 0.6667, 0.3558], ["C", 0.3333, 0.0, 0.3558], ["C", 0.1667, 0.1667, 0.3558], ["C", 0.3333, 0.5, 0.3558], ["C", 0.5, 0.8333, 0.3558], ["C", 0.5, 0.3333, 0.3558], ["C", 0.6667, 0.6667, 0.3558], ["C", 0.8333, 0.0, 0.3558], ["C", 0.6667, 0.1667, 0.3558], ["C", 0.8333, 0.5, 0.3558], ["C", 0.0, 0.8333, 0.3558], ["C", 0.0, 0.3333, 0.3558], ["H", 0.1667, 0.6667, 0.333], ["H", 0.3333, 0.0, 0.333], ["H", 0.1667, 0.1667, 0.333], ["H", 0.3333, 0.5, 0.333], ["H", 0.5, 0.8333, 0.333], ["H", 0.5, 0.3333, 0.333], ["H", 0.6667, 0.6667, 0.333], ["H", 0.8333, 0.0, 0.333], ["H", 0.6667, 0.1667, 0.333], ["H", 0.8333, 0.5, 0.333], ["H", 0.0, 0.8333, 0.333], ["H", 0.0, 0.3333, 0.333], ["Si", 0.9972, 0.4997, 0.9978], ["Si", 0.1702, 0.8358, 0.9998], ["Si", 0.9992, 0.0011, 0.9972], ["Si", 0.168, 0.3343, 0.999], ["Si", 0.3275, 0.6621, 0.0023], ["Si", 0.3291, 0.1664, 0.9991], ["Si", 0.4982, 0.5023, 0.0], ["Si", 0.6667, 0.8325, 0.0092], ["Si", 0.4995, 0.0012, 0.0006], ["Si", 0.6647, 0.3387, 0.9976], ["Si", 0.8364, 0.6707, 0.998], ["Si", 0.8289, 0.1653, 0.9983], ["C", 0.1628, 0.6657, 0.0137], ["C", 0.3342, 0.0012, 0.0139], ["C", 0.1625, 0.1659, 0.0129], ["C", 0.3324, 0.4993, 0.0144], ["C", 0.4981, 0.8325, 0.0142], ["C", 0.4981, 0.3354, 0.0128], ["C", 0.6683, 0.6659, 0.0138], ["C", 0.8337, 0.0011, 0.0136], ["C", 0.6655, 0.17, 0.0124], ["C", 0.8327, 0.5025, 0.0121], ["C", 0.0015, 0.8361, 0.0122], ["C", 0.998, 0.3328, 0.0119], ["Si", 0.1648, 0.6658, 0.0536], ["Si", 0.3334, 0.0007, 0.0536], ["Si", 0.1658, 0.1663, 0.0529], ["Si", 0.3325, 0.4986, 0.054], ["Si", 0.4991, 0.8335, 0.0549], ["Si", 0.4995, 0.3333, 0.053], ["Si", 0.6673, 0.6654, 0.0545], ["Si", 0.8349, 0.0014, 0.0542], ["Si", 0.6667, 0.1684, 0.0529], ["Si", 0.8336, 0.5004, 0.0527], ["Si", 0.0008, 0.8341, 0.0528], ["Si", 0.9995, 0.3335, 0.0526], ["C", 0.1667, 0.5, 0.0669], ["C", 0.3333, 0.8333, 0.0669], ["C", 0.1667, 1.0, 0.0669], ["C", 0.3333, 0.3333, 0.0669], ["C", 0.5, 0.6667, 0.0669], ["C", 0.5, 0.1667, 0.0669], ["C", 0.6667, 0.5, 0.0669], ["C", 0.8333, 0.8333, 0.0669], ["C", 0.6667, 1.0, 0.0669], ["C", 0.8333, 0.3333, 0.0669], ["C", 0.0, 0.6667, 0.0669], ["C", 0.0, 0.1667, 0.0669], ["Si", 0.1667, 0.5, 0.1073], ["Si", 0.3333, 0.8333, 0.1073], ["Si", 0.1667, 1.0, 0.1073], ["Si", 0.3333, 0.3333, 0.1073], ["Si", 0.5, 0.6667, 0.1073], ["Si", 0.5, 0.1667, 0.1073], ["Si", 0.6667, 0.5, 0.1073], ["Si", 0.8333, 0.8333, 0.1073], ["Si", 0.6667, 1.0, 0.1073], ["Si", 0.8333, 0.3333, 0.1073], ["Si", 0.0, 0.6667, 0.1073], ["Si", 0.0, 0.1667, 0.1073], ["C", 0.1667, 0.6667, 0.1207], ["C", 0.3333, 0.0, 0.1207], ["C", 0.1667, 0.1667, 0.1207], ["C", 0.3333, 0.5, 0.1207], ["C", 0.5, 0.8333, 0.1207], ["C", 0.5, 0.3333, 0.1207], ["C", 0.6667, 0.6667, 0.1207], ["C", 0.8333, 0.0, 0.1207], ["C", 0.6667, 0.1667, 0.1207], ["C", 0.8333, 0.5, 0.1207], ["C", 0.0, 0.8333, 0.1207], ["C", 0.0, 0.3333, 0.1207], ["Si", 0.1667, 0.6667, 0.1609], ["Si", 0.3333, 0.0, 0.1609], ["Si", 0.1667, 0.1667, 0.1609], ["Si", 0.3333, 0.5, 0.1609], ["Si", 0.5, 0.8333, 0.1609], ["Si", 0.5, 0.3333, 0.1609], ["Si", 0.6667, 0.6667, 0.1609], ["Si", 0.8333, 0.0, 0.1609], ["Si", 0.6667, 0.1667, 0.1609], ["Si", 0.8333, 0.5, 0.1609], ["Si", 0.0, 0.8333, 0.1609], ["Si", 0.0, 0.3333, 0.1609], ["C", 1.0, 0.5, 0.1742], ["C", 0.1667, 0.8333, 0.1742], ["C", 0.0, 0.0, 0.1742], ["C", 0.1667, 0.3333, 0.1742], ["C", 0.3333, 0.6667, 0.1742], ["C", 0.3333, 0.1667, 0.1742], ["C", 0.5, 0.5, 0.1742], ["C", 0.6667, 0.8333, 0.1742], ["C", 0.5, 1.0, 0.1742], ["C", 0.6667, 0.3333, 0.1742], ["C", 0.8333, 0.6667, 0.1742], ["C", 0.8333, 0.1667, 0.1742], ["Si", 1.0, 0.5, 0.2145], ["Si", 0.1667, 0.8333, 0.2145], ["Si", 0.0, 0.0, 0.2145], ["Si", 0.1667, 0.3333, 0.2145], ["Si", 0.3333, 0.6667, 0.2145], ["Si", 0.3333, 0.1667, 0.2145], ["Si", 0.5, 0.5, 0.2145], ["Si", 0.6667, 0.8333, 0.2145], ["Si", 0.5, 1.0, 0.2145], ["Si", 0.6667, 0.3333, 0.2145], ["Si", 0.8333, 0.6667, 0.2145], ["Si", 0.8333, 0.1667, 0.2145], ["C", 0.1667, 0.6667, 0.228], ["C", 0.3333, 0.0, 0.228], ["C", 0.1667, 0.1667, 0.228], ["C", 0.3333, 0.5, 0.228], ["C", 0.5, 0.8333, 0.228], ["C", 0.5, 0.3333, 0.228], ["C", 0.6667, 0.6667, 0.228], ["C", 0.8333, 0.0, 0.228], ["C", 0.6667, 0.1667, 0.228], ["C", 0.8333, 0.5, 0.228], ["C", 0.0, 0.8333, 0.228], ["C", 0.0, 0.3333, 0.228], ["H", 0.1667, 0.6667, 0.2507], ["H", 0.3333, 0.0, 0.2507], ["H", 0.1667, 0.1667, 0.2507], ["H", 0.3333, 0.5, 0.2507], ["H", 0.5, 0.8333, 0.2507], ["H", 0.5, 0.3333, 0.2507], ["H", 0.6667, 0.6667, 0.2507], ["H", 0.8333, 0.0, 0.2507], ["H", 0.6667, 0.1667, 0.2507], ["H", 0.8333, 0.5, 0.2507], ["H", 0.0, 0.8333, 0.2507], ["H", 0.0, 0.3333, 0.2507], ["O", 0.8647, 0.8077, 0.8945], ["Hf", 0.5664, 0.0712, 0.7562], ["Hf", 0.3335, 0.8157, 0.9383], ["Hf", 0.9949, 0.4925, 0.9205], ["Ca", 0.1784, 0.0023, 0.6512], ["Ca", 0.3153, 0.7812, 0.8727], ["O", 0.9837, 0.9977, 0.9628], ["Ca", 0.3724, 0.1887, 0.7108], ["O", 0.1843, 0.8368, 0.9652], ["O", 0.2149, 0.9317, 0.7995], ["O", 0.5221, 0.3838, 0.6721], ["Ca", 0.174, 0.6851, 0.6473], ["Hf", 0.8871, 0.9814, 0.8742], ["O", 0.497, 0.9816, 0.966], ["O", 0.6011, 0.2448, 0.7356], ["O", 0.7464, 0.2279, 0.6656], ["O", 0.7721, 0.0054, 0.9048], ["O", 0.9879, 0.993, 0.7769], ["O", 0.2032, 0.2048, 0.6753], ["O", 0.1859, 0.3497, 0.9646], ["Ca", 0.8176, 0.4257, 0.7974], ["O", 0.3264, 0.6617, 0.9679], ["O", 0.024, 0.3202, 0.704], ["O", 0.6599, 0.6944, 0.672], ["O", 0.0164, 0.3814, 0.7996], ["O", 0.3568, 0.958, 0.7468], ["O", 0.6937, 0.03, 0.7303], ["O", 0.1644, 0.7075, 0.9137], ["O", 0.3533, 0.5091, 0.7812], ["O", 0.3382, 0.1879, 0.6203], ["Ca", 0.2525, 0.5032, 0.7116], ["O", 0.8251, 0.672, 0.6189], ["O", 0.4605, 0.7243, 0.7201], ["Ca", 0.6715, 0.5257, 0.9316], ["O", 0.8306, 0.6797, 0.9636], ["O", 0.9994, 0.4989, 0.6217], ["Ca", 0.961, 0.1319, 0.8074], ["O", 0.877, 0.5703, 0.9], ["O", 0.4897, 0.5064, 0.6188], ["O", 0.4772, 0.0096, 0.8504], ["O", 0.0756, 0.1308, 0.8869], ["O", 0.869, 0.5969, 0.8288], ["O", 0.2904, 0.5005, 0.6658], ["Ca", 0.0223, 0.32, 0.6522], ["Hf", 0.6542, 0.8502, 0.707], ["Hf", 0.1614, 0.9918, 0.7636], ["O", 0.9362, 0.8914, 0.8393], ["O", 0.8539, 0.2973, 0.9088], ["Hf", 0.6023, 0.0183, 0.8209], ["O", 0.3169, 0.2064, 0.7626], ["O", 0.8532, 0.1674, 0.6178], ["O", 0.2721, 0.5724, 0.8464], ["O", 0.9918, 0.9858, 0.6196], ["O", 0.8191, 0.531, 0.7005], ["O", 0.5062, 0.528, 0.9657], ["Ca", 0.8632, 0.7484, 0.7939], ["O", 0.5495, 0.8894, 0.6733], ["O", 0.1678, 0.841, 0.619], ["Ca", 0.9936, 0.1943, 0.9318], ["O", 0.1375, 0.689, 0.6992], ["Hf", 0.2126, 0.4471, 0.8135], ["Ca", 0.4828, 0.167, 0.9392], ["O", 0.4439, 0.9806, 0.9109], ["Ca", 0.3659, 0.8695, 0.7029], ["Ca", 0.8084, 0.3029, 0.7102], ["Hf", 0.3372, 0.3569, 0.6478], ["Ca", 0.5178, 0.1872, 0.648], ["Ca", 0.0137, 0.1067, 0.7057], ["O", 0.8329, 0.9921, 0.672], ["O", 0.3614, 0.0358, 0.6782], ["Ca", 0.8105, 0.4904, 0.6471], ["O", 0.0308, 0.7468, 0.7569], ["O", 0.1869, 0.2649, 0.8289], ["Ca", 0.2615, 0.7753, 0.7796], ["O", 0.8157, 0.1371, 0.9647], ["O", 0.4482, 0.723, 0.9215], ["Hf", 0.4625, 0.417, 0.7669], ["O", 0.6655, 0.182, 0.794], ["O", 0.6595, 0.5072, 0.7812], ["O", 0.3206, 0.1568, 0.9654], ["O", 0.1774, 0.3302, 0.6187], ["Hf", 0.6414, 0.5473, 0.701], ["O", 0.5333, 0.0157, 0.6195], ["Hf", 0.9317, 0.7066, 0.8649], ["Ca", 0.1941, 0.0216, 0.8396], ["Hf", 0.698, 0.0426, 0.6465], ["Ca", 0.4834, 0.689, 0.645], ["Hf", 0.3465, 0.5123, 0.9373], ["O", 0.6582, 0.3482, 0.9631], ["Ca", 0.6665, 0.1168, 0.887], ["O", 0.4623, 0.4493, 0.7258], ["O", 0.5043, 0.8927, 0.7886], ["O", 0.1377, 0.8224, 0.863], ["Hf", 0.9967, 0.7458, 0.7135], ["O", 0.9937, 0.4999, 0.9631], ["O", 0.3234, 0.6799, 0.6169], ["Ca", 0.0136, 0.8371, 0.9348], ["O", 0.6838, 0.8543, 0.6195], ["O", 0.6673, 0.3412, 0.6169], ["O", 0.1153, 0.9694, 0.7202], ["O", 0.7787, 0.0499, 0.8427], ["Ca", 0.2458, 0.3664, 0.877], ["O", 0.7662, 0.7483, 0.7222], ["O", 0.9733, 0.8052, 0.6713], ["Ca", 0.668, 0.9136, 0.9441], ["O", 0.1588, 0.4416, 0.9134], ["O", 0.4306, 0.431, 0.9105], ["Hf", 0.8414, 0.8307, 0.6459]]}, "structure_after_r2scan": {"lattice_angstrom": [[9.228, 5.328, 0.0], [-9.228, 5.328, 0.0], [0.0, 0.0, 46.949]], "sites_fractional": [["Si", 0.0007, 0.4989, 0.5854], ["Si", 0.1677, 0.8334, 0.5841], ["Si", 0.9999, 0.9966, 0.5841], ["Si", 0.169, 0.3319, 0.5837], ["Si", 0.3311, 0.6673, 0.5828], ["Si", 0.3352, 0.1686, 0.5843], ["Si", 0.4985, 0.4994, 0.5837], ["Si", 0.6696, 0.8352, 0.583], ["Si", 0.5067, 0.0013, 0.5842], ["Si", 0.6671, 0.3334, 0.5828], ["Si", 0.8328, 0.6652, 0.583], ["Si", 0.8385, 0.1672, 0.583], ["C", 0.1642, 0.6657, 0.5703], ["C", 0.3376, 0.0017, 0.5717], ["C", 0.1667, 0.1639, 0.5709], ["C", 0.333, 0.4999, 0.5701], ["C", 0.5022, 0.8337, 0.5704], ["C", 0.4997, 0.3337, 0.5701], ["C", 0.6664, 0.6666, 0.5706], ["C", 0.8357, 0.9997, 0.57], ["C", 0.6706, 0.1674, 0.5701], ["C", 0.8356, 0.5002, 0.5706], ["C", 0.0003, 0.8321, 0.5703], ["C", 0.0033, 0.3348, 0.5709], ["Si", 0.1653, 0.6659, 0.5303], ["Si", 0.3344, 0.0006, 0.5307], ["Si", 0.1665, 0.1658, 0.5304], ["Si", 0.333, 0.4997, 0.5301], ["Si", 0.5006, 0.8336, 0.5301], ["Si", 0.4994, 0.3332, 0.5301], ["Si", 0.6662, 0.6665, 0.5301], ["Si", 0.8338, 0.9997, 0.53], ["Si", 0.6672, 0.1665, 0.5301], ["Si", 0.8344, 0.5003, 0.5303], ["Si", 0.0, 0.833, 0.5302], ["Si", 0.0008, 0.3342, 0.5304], ["C", 0.1667, 0.5, 0.5168], ["C", 0.3333, 0.8333, 0.5168], ["C", 0.1667, 1.0, 0.5168], ["C", 0.3333, 0.3333, 0.5168], ["C", 0.5, 0.6667, 0.5168], ["C", 0.5, 0.1667, 0.5168], ["C", 0.6667, 0.5, 0.5168], ["C", 0.8333, 0.8333, 0.5168], ["C", 0.6667, 1.0, 0.5168], ["C", 0.8333, 0.3333, 0.5168], ["C", 0.0, 0.6667, 0.5168], ["C", 0.0, 0.1667, 0.5168], ["Si", 0.1667, 0.5, 0.4764], ["Si", 0.3333, 0.8333, 0.4764], ["Si", 0.1667, 1.0, 0.4764], ["Si", 0.3333, 0.3333, 0.4764], ["Si", 0.5, 0.6667, 0.4764], ["Si", 0.5, 0.1667, 0.4764], ["Si", 0.6667, 0.5, 0.4764], ["Si", 0.8333, 0.8333, 0.4764], ["Si", 0.6667, 1.0, 0.4764], ["Si", 0.8333, 0.3333, 0.4764], ["Si", 0.0, 0.6667, 0.4764], ["Si", 0.0, 0.1667, 0.4764], ["C", 0.1667, 0.6667, 0.463], ["C", 0.3333, 0.0, 0.463], ["C", 0.1667, 0.1667, 0.463], ["C", 0.3333, 0.5, 0.463], ["C", 0.5, 0.8333, 0.463], ["C", 0.5, 0.3333, 0.463], ["C", 0.6667, 0.6667, 0.463], ["C", 0.8333, 0.0, 0.463], ["C", 0.6667, 0.1667, 0.463], ["C", 0.8333, 0.5, 0.463], ["C", 0.0, 0.8333, 0.463], ["C", 0.0, 0.3333, 0.463], ["Si", 0.1667, 0.6667, 0.4228], ["Si", 0.3333, 0.0, 0.4228], ["Si", 0.1667, 0.1667, 0.4228], ["Si", 0.3333, 0.5, 0.4228], ["Si", 0.5, 0.8333, 0.4228], ["Si", 0.5, 0.3333, 0.4228], ["Si", 0.6667, 0.6667, 0.4228], ["Si", 0.8333, 0.0, 0.4228], ["Si", 0.6667, 0.1667, 0.4228], ["Si", 0.8333, 0.5, 0.4228], ["Si", 0.0, 0.8333, 0.4228], ["Si", 0.0, 0.3333, 0.4228], ["C", 1.0, 0.5, 0.4095], ["C", 0.1667, 0.8333, 0.4095], ["C", 0.0, 0.0, 0.4095], ["C", 0.1667, 0.3333, 0.4095], ["C", 0.3333, 0.6667, 0.4095], ["C", 0.3333, 0.1667, 0.4095], ["C", 0.5, 0.5, 0.4095], ["C", 0.6667, 0.8333, 0.4095], ["C", 0.5, 1.0, 0.4095], ["C", 0.6667, 0.3333, 0.4095], ["C", 0.8333, 0.6667, 0.4095], ["C", 0.8333, 0.1667, 0.4095], ["Si", 1.0, 0.5, 0.3692], ["Si", 0.1667, 0.8333, 0.3692], ["Si", 0.0, 0.0, 0.3692], ["Si", 0.1667, 0.3333, 0.3692], ["Si", 0.3333, 0.6667, 0.3692], ["Si", 0.3333, 0.1667, 0.3692], ["Si", 0.5, 0.5, 0.3692], ["Si", 0.6667, 0.8333, 0.3692], ["Si", 0.5, 1.0, 0.3692], ["Si", 0.6667, 0.3333, 0.3692], ["Si", 0.8333, 0.6667, 0.3692], ["Si", 0.8333, 0.1667, 0.3692], ["C", 0.1667, 0.6667, 0.3558], ["C", 0.3333, 0.0, 0.3558], ["C", 0.1667, 0.1667, 0.3558], ["C", 0.3333, 0.5, 0.3558], ["C", 0.5, 0.8333, 0.3558], ["C", 0.5, 0.3333, 0.3558], ["C", 0.6667, 0.6667, 0.3558], ["C", 0.8333, 0.0, 0.3558], ["C", 0.6667, 0.1667, 0.3558], ["C", 0.8333, 0.5, 0.3558], ["C", 0.0, 0.8333, 0.3558], ["C", 0.0, 0.3333, 0.3558], ["H", 0.1667, 0.6667, 0.333], ["H", 0.3333, 0.0, 0.333], ["H", 0.1667, 0.1667, 0.333], ["H", 0.3333, 0.5, 0.333], ["H", 0.5, 0.8333, 0.333], ["H", 0.5, 0.3333, 0.333], ["H", 0.6667, 0.6667, 0.333], ["H", 0.8333, 0.0, 0.333], ["H", 0.6667, 0.1667, 0.333], ["H", 0.8333, 0.5, 0.333], ["H", 0.0, 0.8333, 0.333], ["H", 0.0, 0.3333, 0.333], ["Si", 0.9959, 0.4971, 0.9977], ["Si", 0.1694, 0.8345, 0.0001], ["Si", 0.9982, 0.9998, 0.9981], ["Si", 0.1673, 0.3337, 0.9992], ["Si", 0.3278, 0.6618, 0.0019], ["Si", 0.3281, 0.1652, 0.9989], ["Si", 0.4978, 0.5025, 0.9998], ["Si", 0.6664, 0.8314, 0.0106], ["Si", 0.4985, 0.0008, 0.0005], ["Si", 0.6643, 0.3382, 0.9975], ["Si", 0.836, 0.6693, 0.9982], ["Si", 0.8271, 0.1636, 0.9987], ["C", 0.1625, 0.6642, 0.0133], ["C", 0.3335, 0.0006, 0.0138], ["C", 0.1625, 0.1657, 0.0129], ["C", 0.332, 0.4991, 0.0141], ["C", 0.4979, 0.832, 0.0141], ["C", 0.4973, 0.3349, 0.0124], ["C", 0.6678, 0.6649, 0.0138], ["C", 0.8328, 0.0001, 0.014], ["C", 0.6644, 0.1694, 0.0124], ["C", 0.8324, 0.5013, 0.012], ["C", 0.001, 0.8349, 0.0123], ["C", 0.9973, 0.3313, 0.0118], ["Si", 0.1646, 0.6651, 0.0534], ["Si", 0.3335, 0.0009, 0.0535], ["Si", 0.166, 0.1662, 0.0529], ["Si", 0.3322, 0.4984, 0.0538], ["Si", 0.4989, 0.8333, 0.055], ["Si", 0.4991, 0.3331, 0.0527], ["Si", 0.6672, 0.665, 0.0546], ["Si", 0.8347, 0.0012, 0.0546], ["Si", 0.6662, 0.1685, 0.0529], ["Si", 0.8336, 0.5002, 0.0526], ["Si", 0.0009, 0.8337, 0.0529], ["Si", 0.9992, 0.3332, 0.0526], ["C", 0.1667, 0.5, 0.0669], ["C", 0.3333, 0.8333, 0.0669], ["C", 0.1667, 1.0, 0.0669], ["C", 0.3333, 0.3333, 0.0669], ["C", 0.5, 0.6667, 0.0669], ["C", 0.5, 0.1667, 0.0669], ["C", 0.6667, 0.5, 0.0669], ["C", 0.8333, 0.8333, 0.0669], ["C", 0.6667, 1.0, 0.0669], ["C", 0.8333, 0.3333, 0.0669], ["C", 0.0, 0.6667, 0.0669], ["C", 0.0, 0.1667, 0.0669], ["Si", 0.1667, 0.5, 0.1073], ["Si", 0.3333, 0.8333, 0.1073], ["Si", 0.1667, 1.0, 0.1073], ["Si", 0.3333, 0.3333, 0.1073], ["Si", 0.5, 0.6667, 0.1073], ["Si", 0.5, 0.1667, 0.1073], ["Si", 0.6667, 0.5, 0.1073], ["Si", 0.8333, 0.8333, 0.1073], ["Si", 0.6667, 1.0, 0.1073], ["Si", 0.8333, 0.3333, 0.1073], ["Si", 0.0, 0.6667, 0.1073], ["Si", 0.0, 0.1667, 0.1073], ["C", 0.1667, 0.6667, 0.1207], ["C", 0.3333, 0.0, 0.1207], ["C", 0.1667, 0.1667, 0.1207], ["C", 0.3333, 0.5, 0.1207], ["C", 0.5, 0.8333, 0.1207], ["C", 0.5, 0.3333, 0.1207], ["C", 0.6667, 0.6667, 0.1207], ["C", 0.8333, 0.0, 0.1207], ["C", 0.6667, 0.1667, 0.1207], ["C", 0.8333, 0.5, 0.1207], ["C", 0.0, 0.8333, 0.1207], ["C", 0.0, 0.3333, 0.1207], ["Si", 0.1667, 0.6667, 0.1609], ["Si", 0.3333, 0.0, 0.1609], ["Si", 0.1667, 0.1667, 0.1609], ["Si", 0.3333, 0.5, 0.1609], ["Si", 0.5, 0.8333, 0.1609], ["Si", 0.5, 0.3333, 0.1609], ["Si", 0.6667, 0.6667, 0.1609], ["Si", 0.8333, 0.0, 0.1609], ["Si", 0.6667, 0.1667, 0.1609], ["Si", 0.8333, 0.5, 0.1609], ["Si", 0.0, 0.8333, 0.1609], ["Si", 0.0, 0.3333, 0.1609], ["C", 1.0, 0.5, 0.1742], ["C", 0.1667, 0.8333, 0.1742], ["C", 0.0, 0.0, 0.1742], ["C", 0.1667, 0.3333, 0.1742], ["C", 0.3333, 0.6667, 0.1742], ["C", 0.3333, 0.1667, 0.1742], ["C", 0.5, 0.5, 0.1742], ["C", 0.6667, 0.8333, 0.1742], ["C", 0.5, 1.0, 0.1742], ["C", 0.6667, 0.3333, 0.1742], ["C", 0.8333, 0.6667, 0.1742], ["C", 0.8333, 0.1667, 0.1742], ["Si", 1.0, 0.5, 0.2145], ["Si", 0.1667, 0.8333, 0.2145], ["Si", 0.0, 0.0, 0.2145], ["Si", 0.1667, 0.3333, 0.2145], ["Si", 0.3333, 0.6667, 0.2145], ["Si", 0.3333, 0.1667, 0.2145], ["Si", 0.5, 0.5, 0.2145], ["Si", 0.6667, 0.8333, 0.2145], ["Si", 0.5, 1.0, 0.2145], ["Si", 0.6667, 0.3333, 0.2145], ["Si", 0.8333, 0.6667, 0.2145], ["Si", 0.8333, 0.1667, 0.2145], ["C", 0.1667, 0.6667, 0.228], ["C", 0.3333, 0.0, 0.228], ["C", 0.1667, 0.1667, 0.228], ["C", 0.3333, 0.5, 0.228], ["C", 0.5, 0.8333, 0.228], ["C", 0.5, 0.3333, 0.228], ["C", 0.6667, 0.6667, 0.228], ["C", 0.8333, 0.0, 0.228], ["C", 0.6667, 0.1667, 0.228], ["C", 0.8333, 0.5, 0.228], ["C", 0.0, 0.8333, 0.228], ["C", 0.0, 0.3333, 0.228], ["H", 0.1667, 0.6667, 0.2507], ["H", 0.3333, 0.0, 0.2507], ["H", 0.1667, 0.1667, 0.2507], ["H", 0.3333, 0.5, 0.2507], ["H", 0.5, 0.8333, 0.2507], ["H", 0.5, 0.3333, 0.2507], ["H", 0.6667, 0.6667, 0.2507], ["H", 0.8333, 0.0, 0.2507], ["H", 0.6667, 0.1667, 0.2507], ["H", 0.8333, 0.5, 0.2507], ["H", 0.0, 0.8333, 0.2507], ["H", 0.0, 0.3333, 0.2507], ["O", 0.8613, 0.7785, 0.8964], ["Hf", 0.5666, 0.0481, 0.7567], ["Hf", 0.3268, 0.8143, 0.938], ["Hf", 0.986, 0.4758, 0.9203], ["Ca", 0.1758, 0.9924, 0.6506], ["Ca", 0.3055, 0.7242, 0.8751], ["O", 0.979, 0.9948, 0.9637], ["Ca", 0.3672, 0.1664, 0.7104], ["O", 0.1823, 0.8352, 0.9654], ["O", 0.224, 0.8992, 0.7982], ["O", 0.5208, 0.3721, 0.6716], ["Ca", 0.1736, 0.6806, 0.6461], ["Hf", 0.8822, 0.9537, 0.8778], ["O", 0.4938, 0.9789, 0.9657], ["O", 0.5953, 0.2184, 0.7358], ["O", 0.7426, 0.2161, 0.6656], ["O", 0.757, 0.9737, 0.9066], ["O", 0.9855, 0.953, 0.778], ["O", 0.2044, 0.1933, 0.6756], ["O", 0.1842, 0.3485, 0.9646], ["Ca", 0.8184, 0.3912, 0.8007], ["O", 0.332, 0.6645, 0.9673], ["O", 0.0212, 0.305, 0.7036], ["O", 0.6593, 0.681, 0.672], ["O", 0.0138, 0.3455, 0.8024], ["O", 0.3588, 0.9306, 0.7461], ["O", 0.6951, 0.012, 0.7303], ["O", 0.1511, 0.6974, 0.915], ["O", 0.3524, 0.4737, 0.7825], ["O", 0.3358, 0.1793, 0.62], ["Ca", 0.2532, 0.4806, 0.7112], ["O", 0.8232, 0.6648, 0.6184], ["O", 0.4581, 0.7058, 0.7197], ["Ca", 0.674, 0.528, 0.9314], ["O", 0.8304, 0.6786, 0.9637], ["O", 0.9975, 0.4936, 0.6213], ["Ca", 0.967, 0.0742, 0.8133], ["O", 0.8625, 0.5358, 0.8972], ["O", 0.487, 0.4971, 0.6186], ["O", 0.4612, 0.9706, 0.8494], ["O", 0.0642, 0.105, 0.8926], ["O", 0.8511, 0.5731, 0.8279], ["O", 0.2908, 0.4894, 0.6657], ["Ca", 0.019, 0.3132, 0.6517], ["Hf", 0.6523, 0.8329, 0.7067], ["Hf", 0.1602, 0.9588, 0.7635], ["O", 0.9522, 0.88, 0.8429], ["O", 0.8525, 0.2754, 0.909], ["Hf", 0.5962, 0.9848, 0.8213], ["O", 0.3132, 0.1752, 0.7618], ["O", 0.8503, 0.1608, 0.6178], ["O", 0.2737, 0.5305, 0.8477], ["O", 0.9893, 0.9784, 0.6195], ["O", 0.8145, 0.5142, 0.6999], ["O", 0.5075, 0.5328, 0.9653], ["Ca", 0.8504, 0.7048, 0.7889], ["O", 0.549, 0.8752, 0.6732], ["O", 0.1664, 0.836, 0.6184], ["Ca", 0.9905, 0.1837, 0.9339], ["O", 0.1338, 0.6733, 0.6968], ["Hf", 0.2108, 0.4063, 0.8148], ["Ca", 0.4826, 0.1689, 0.9391], ["O", 0.4326, 0.9798, 0.9107], ["Ca", 0.3634, 0.8511, 0.7018], ["Ca", 0.804, 0.2851, 0.7103], ["Hf", 0.3348, 0.3454, 0.6471], ["Ca", 0.5161, 0.1771, 0.6476], ["Ca", 0.0121, 0.0926, 0.7055], ["O", 0.8321, 0.9812, 0.6718], ["O", 0.358, 0.0181, 0.6771], ["Ca", 0.8073, 0.4832, 0.6466], ["O", 0.031, 0.7204, 0.7551], ["O", 0.1921, 0.2293, 0.8312], ["Ca", 0.2697, 0.7442, 0.7777], ["O", 0.8102, 0.131, 0.9652], ["O", 0.4318, 0.7144, 0.9188], ["Hf", 0.4608, 0.3838, 0.7667], ["O", 0.6553, 0.1524, 0.7956], ["O", 0.6609, 0.4712, 0.779], ["O", 0.3181, 0.1544, 0.9651], ["O", 0.175, 0.3234, 0.6186], ["Hf", 0.6373, 0.5312, 0.7011], ["O", 0.5333, 0.009, 0.6193], ["Hf", 0.9265, 0.6811, 0.8637], ["Ca", 0.2253, 0.9754, 0.8407], ["Hf", 0.6958, 0.0317, 0.6462], ["Ca", 0.4823, 0.6769, 0.6447], ["Hf", 0.3423, 0.5082, 0.9372], ["O", 0.6586, 0.3483, 0.9629], ["Ca", 0.6586, 0.0909, 0.8884], ["O", 0.4583, 0.4261, 0.726], ["O", 0.5084, 0.8637, 0.7881], ["O", 0.1305, 0.7611, 0.8593], ["Hf", 0.994, 0.7274, 0.7119], ["O", 0.9905, 0.4915, 0.9629], ["O", 0.3252, 0.6747, 0.6168], ["Ca", 0.0154, 0.8408, 0.9366], ["O", 0.6817, 0.8457, 0.6192], ["O", 0.6645, 0.3342, 0.6168], ["O", 0.1138, 0.9503, 0.72], ["O", 0.7676, 0.01, 0.8443], ["Ca", 0.2402, 0.3337, 0.8791], ["O", 0.7632, 0.7304, 0.7225], ["O", 0.9712, 0.7926, 0.6705], ["Ca", 0.6633, 0.9049, 0.9474], ["O", 0.1568, 0.4352, 0.9121], ["O", 0.4269, 0.4221, 0.9114], ["Hf", 0.8394, 0.8213, 0.6452]]}, "definitions": "The barrier for holes is the channel's valence edge less the insulator's, and that for electrons is the insulator's conduction edge less the channel's. By our own rule, the glass's valence edge passes over one filled level for every 20 anions, which in oxides usually puts it 0.2 to 0.7 eV under the highest, and with nitrogen can put it further. Its conduction edge passes over up to as many empty levels that are spread over fewer than ten atoms.", "run_times": ["r²SCAN and HSE06 on the channel's crystal (8 atoms): 8 s on 16 vCPUs (Intel Xeon).", "melt, quench and vibrations of the glass with PET-MAD, 6 runs (108 atoms): 1,564 to 2,542 s each on 4 vCPUs (AMD EPYC).", "r²SCAN relaxation of the glass in the DFT code, 6 runs (108 atoms): 190 to 633 s each on 16 vCPUs (AMD EPYC, Intel Xeon).", "levels of the glass in the DFT code, once with HSE06 and twice with dielectric-dependent PBE0, 6 runs (108 atoms): 453 to 905 s each on 16 vCPUs (AMD EPYC, Intel Xeon).", "melt and quench of the insulator on the channel with PET-MAD, 10 runs (276 atoms): 727 to 1,948 s each on 16 vCPUs (AMD EPYC, Intel Xeon).", "r²SCAN relaxation of the stack in the DFT code, 10 runs (372 atoms): 219 to 561 s each on 16 vCPUs (AMD EPYC, Intel Xeon)."]}